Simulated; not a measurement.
{"formula": "Ti3AlN", "space_group": "Pm-3m", "property": "vacancy", "of": {"defect": "Al vacancy", "charge": 0}, "method": {"name": "r²SCAN supercell, relaxed in a fixed cell", "program": "dft", "known_error": "In 25 pure metals the vacancy's energy was 0.3 eV from the measured one on average and up to 1.1 eV off; no alloy or metallic compound was checked, and of magnetic compounds only two oxides, whose O vacancies were 0.3 and 0.9 eV too high."}, "notes": ["It is in a supercell of 60 atoms that repeats every 10.1 Å.", "In the compound the chemical potential of Al is at most its element's, and wherever it is lower, the vacancy costs less by as much.", "The remaining notes are on the crystal's structure and ground state.", "A real form can lie above another if it is made at high pressure or temperature. DFT can also misrank two forms, as r²SCAN puts rutile above anatase, and hcp Co above bcc."], "structure": {"cell": {"a": 4.111}, "sites": [["Ti", "3c", 0, 0.5, 0.5], ["Al", "1a", 0, 0, 0], ["N", "1b", 0.5, 0.5, 0.5]], "relaxed_in": "r²SCAN", "starting_structure": "a calculated one from the Materials Project"}, "values": {"formation_energy_with_its_atom_put_in_its_element_eV": 2.7, "the_same_with_no_atom_moved_eV": 3.01, "element_as": "fcc Al (space group Fm-3m)", "change_of_net_moment_muB": 0.0}, "ground_state": {"method": "r²SCAN", "program": "dft", "energy_above_hull_meV_per_atom": 54, "magnetic_order": "none"}, "notes_on_the_results": {"notes": ["Relaxing moves the nearest atoms: 12 Ti by 0.08 Å outwards on average.", "A learned potential (PET-OMat) gave DFT its first guess, and found no other low minimum by pushing the atoms around this vacancy.", "The remaining notes are on the crystal's structure and ground state.", "The crystal lies 54 meV per atom above another structure of this formula, one built by analogy with a form of Hf₃AlN, in space group Cmcm."]}, "run_times": {"this_property": ["The learned potential PET-OMat, relaxations of a supercell with a vacancy (59 atoms, 1 defect position): 27 s on 16 vCPUs (Intel Xeon).", "r²SCAN relaxation in a fixed cell, 2 runs (3×3×3 k-mesh): 28 s (60 atoms, 4 steps) and 42 s (59 atoms, 5 steps) on 16 vCPUs (AMD EPYC).", "r²SCAN single point, 5 runs: from 19 s (59 atoms, 3×3×3 k-mesh) to 1.9 min (59 atoms, 192 k-points) on 16 vCPUs (AMD EPYC), summing to 6.0 min.", "r²SCAN single point, 2 runs (5 atoms): 7 s (324 k-points) and 21 s (2,304 k-points) on 4 vCPUs (Intel Xeon 6975P-C).", "Together these used 2.1 vCPU-hours.", "Its runs, timed or not, include those on the perfect crystal, but not any shared ones behind its element's energy."]}}